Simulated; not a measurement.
{"material": "amorphous SiO₂/largely crystalline HfO₂ with an oxide layer of 75% Nb and 25% Ge", "family": "dipole layers between amorphous silica and largely crystalline hafnia", "design": {"dopant": "Ge", "codopant": "Nb", "share": 75}, "added_cations_1e14_per_cm2": {"Ge": 1.81, "Nb": 5.44}, "method": "Learned potentials made this structure. NEP89 quenched the two films, and PET-MAD relaxed them, and then, with every mass set to 25 u, melted the middle of the stack at 5000 K, held it at 3200 K for 4.5 ps, cooled it to 1400 K in 9 ps and then to 100 K, and relaxed it. r²SCAN at 500 eV (PAW, Γ point, dipole correction) then relaxed it for up to 12 steps, towards 0.12 eV/Å. Atoms tagged 0 stayed where the potentials put them, and those tagged 2 moved as one body. The undoped stacks' and crystalline oxides' values were calculated beforehand in the DFT code, with the same PAW files. A threshold shift is the vacuum step of a blank, which is the same stack with a layer of HfO₂, less this stack's.", "check_against_measurements": "This method missed its check: for six elements, differences between mean shifts were 0.32 V off, where 0.25 was allowed and predicting no change gives 0.44. That supports a large change's direction, and not its size. The other quantities are unchecked. No measured shift was compared for Ge. No measured shift was compared for Nb.", "limits": "There is no silicon channel, gate metal or fixed charge, and the layer was put at the interface by hand. The potentials have no explicit long-range electrostatics. PET-MAD's energies favour large dipoles more than r²SCAN's do, so it probably exaggerates differences between layers. The slab's free faces can set its gap. The melt's height is fixed by an assumed volume for each oxide, which the added thickness mostly repeats.", "note": "This is one small glass. Its step scatters from glass to glass by 0.6 to 1.2 V, depending on the layer, so only the mean of many is a prediction. A state's shares are as the DFT code divides it among the atoms, and another division would give other shares.", "zero_of_the_shifts": "The blank only adds HfO₂ to HfO₂, which should shift nothing, yet its vacuum step lies 0.26 ± 0.05 V from that of the stack with no layer, for an unknown cause. So the zero of these shifts is unsure by about that much, and those from the blank were mostly more negative than the measured ones. This layer's mean shift is negative from the blank and positive from the stack with no layer, so the calculation doesn't show which way it moves a threshold.", "threshold_shift_of_all_cells_V": {"mean": -0.16, "standard_error": 0.061, "cells": 126, "mean_from_the_stack_with_no_layer": 0.1}, "r2SCAN": {"vacuum_step_hafnia_less_silica_eV": -0.988, "slab_gap_eV": 3.194, "highest_filled_state_shares": {"O": 0.95, "Si": 0.0, "Hf": 0.04, "Nb": 0.0, "Ge": 0.0}, "lowest_empty_state_shares": {"O": 0.31, "Si": 0.01, "Hf": 0.02, "Nb": 0.66, "Ge": 0.0}, "threshold_shift_V": -0.019, "largest_force_left_eV_per_angstrom": 0.053, "dopants": {"Ge": {"effective_coordination_number": 3.99, "oxygen_bond_angstrom": 1.747, "share_of_its_oxygens_on_Si": 0.5, "share_of_its_oxygens_on_Hf": 0.12}, "Nb": {"effective_coordination_number": 4.66, "oxygen_bond_angstrom": 1.916, "share_of_its_oxygens_on_Si": 0.12, "share_of_its_oxygens_on_Hf": 0.65}}, "Si_O_Si_bridges": 44, "oxygens_on_one_Si": 8, "O_O_bonds": 0}, "structure_from_the_learned_potentials": {"cell_angstrom": [10.5, 10.5, 30.0], "elements": "O Si O Si O O O O O O Si O Si O O O O Si O Si O O O Si O O Si O O O O Si Si Si O O Si O Si O O O O O O O Si Si Si O Si O Si Si O Si O O O O Si O Si Si O O O O O O Si O O Hf O O Hf Hf Hf Hf O Hf O O Hf O Hf Hf Hf Hf O Hf O O O Hf O O Hf Hf O O O O O O O O O O O Hf Hf O O O O O Hf O Hf Hf O Hf Hf O O O Hf O O O O O O O Hf O O O O O O O Nb O O O O O O Ge Nb O O Nb O O Ge O O O Nb O O Nb O O O Nb O", "tags": "011100111010010010100100011001100000111000110001110100000111101111111011211212222112122221111221122112222122121211212221211211122221121111121211111111111111111111111111111", "positions_angstrom": [[3.092, 1.121, 7.79], [8.658, 9.808, 10.873], [5.812, 8.301, 12.1], [5.603, 9.501, 13.205], [2.183, 6.984, 5.999], [3.866, 6.94, 8.04], [2.078, 2.405, 9.435], [9.184, 8.473, 11.639], [2.143, 0.068, 12.391], [9.058, 6.115, 8.708], [2.222, 9.503, 11.174], [5.565, 9.463, 7.632], [1.804, 0.98, 8.756], [0.49, 4.404, 9.087], [3.583, 2.873, 5.976], [0.832, 9.074, 6.638], [9.006, 2.664, 10.805], [8.568, 6.41, 7.198], [1.926, 10.244, 9.772], [7.041, 9.083, 8.194], [3.903, 4.361, 8.273], [0.808, 10.386, 14.867], [1.005, 6.893, 8.311], [4.42, 4.039, 6.759], [9.868, 6.897, 6.308], [4.45, 9.267, 14.29], [6.624, 1.302, 11.776], [9.535, 0.22, 5.63], [8.294, 2.97, 8.259], [10.428, 1.396, 12.942], [3.625, 8.75, 10.919], [8.001, 0.454, 6.162], [0.483, 0.132, 6.364], [3.167, 1.306, 6.185], [6.786, 10.088, 5.424], [8.024, 4.979, 6.575], [1.63, 3.794, 10.076], [6.109, 5.253, 12.806], [7.175, 4.228, 12.206], [7.524, 7.674, 7.44], [7.779, 2.079, 5.984], [0.487, 0.898, 7.811], [7.576, 9.179, 9.759], [8.618, 4.633, 12.836], [7.997, 10.326, 7.691], [5.934, 3.531, 6.966], [3.774, 6.914, 6.395], [7.76, 2.932, 9.824], [1.287, 0.77, 13.578], [1.24, 8.331, 11.629], [7.532, 3.424, 6.907], [3.832, 6.738, 12.686], [3.947, 5.738, 9.146], [5.308, 9.598, 6.035], [4.627, 8.132, 5.684], [0.841, 7.464, 6.787], [4.285, 0.281, 5.618], [6.642, 1.76, 10.18], [5.408, 0.445, 12.44], [9.955, 0.353, 10.6], [10.248, 1.85, 11.39], [4.343, 5.45, 5.931], [0.054, 5.942, 9.232], [4.534, 7.526, 11.45], [7.163, 4.287, 10.549], [10.489, 6.277, 10.791], [3.238, 6.939, 16.171], [2.722, 5.049, 10.194], [0.893, 3.074, 11.374], [1.712, 0.873, 5.553], [10.433, 7.46, 11.873], [6.801, 2.682, 12.617], [3.694, 3.136, 22.569], [4.457, 8.455, 16.188], [10.3, 4.847, 20.675], [8.895, 8.383, 24.524], [1.239, 8.27, 19.111], [10.192, 3.131, 24.152], [2.28, 8.384, 23.051], [4.944, 3.132, 24.153], [6.415, 10.132, 22.761], [6.412, 1.312, 19.444], [3.762, 10.349, 16.521], [8.944, 6.631, 22.566], [9.098, 10.153, 20.408], [8.894, 1.385, 24.523], [10.191, 6.631, 24.151], [10.193, 10.131, 24.152], [7.529, 1.382, 23.048], [1.276, 4.939, 19.217], [2.572, 8.367, 20.886], [3.947, 3.203, 20.458], [2.411, 3.116, 19.158], [8.944, 10.131, 22.566], [3.646, 8.385, 24.527], [6.555, 4.626, 18.817], [7.938, 4.452, 17.116], [3.645, 4.888, 24.528], [2.279, 4.885, 23.052], [3.925, 6.725, 20.396], [2.29, 10.13, 19.109], [0.836, 4.882, 24.574], [3.645, 1.385, 24.526], [8.895, 4.884, 24.524], [1.166, 6.634, 22.763], [10.299, 1.452, 20.631], [8.945, 3.132, 22.565], [6.088, 8.381, 24.572], [10.283, 8.481, 20.48], [6.417, 3.131, 22.763], [5.188, 10.216, 18.964], [4.943, 10.131, 24.153], [1.277, 1.406, 19.261], [10.407, 6.571, 18.846], [6.087, 1.382, 24.574], [4.773, 7.652, 18.526], [1.166, 3.132, 22.764], [1.166, 10.134, 22.764], [7.53, 4.882, 23.048], [7.782, 1.313, 20.97], [2.278, 1.383, 23.052], [9.021, 6.612, 20.361], [10.203, 0.014, 18.58], [7.529, 8.382, 23.048], [3.819, 10.148, 20.486], [2.59, 4.946, 20.906], [5.078, 5.042, 20.286], [3.694, 10.133, 22.568], [4.942, 6.631, 24.152], [6.415, 6.632, 22.761], [3.695, 6.635, 22.568], [7.773, 2.876, 19.009], [7.8, 8.386, 20.874], [0.837, 8.382, 24.576], [1.366, 1.36, 17.109], [2.547, 1.355, 20.93], [9.14, 3.174, 20.471], [2.445, 6.638, 18.998], [7.777, 4.846, 20.752], [0.837, 1.381, 24.576], [8.947, 9.237, 16.086], [6.087, 4.881, 24.574], [5.2, 8.398, 20.806], [10.093, 4.406, 15.237], [10.46, 10.244, 16.629], [7.021, 9.383, 14.075], [2.345, 1.805, 14.263], [7.616, 10.062, 19.002], [6.427, 8.62, 16.898], [5.703, 7.09, 14.983], [1.817, 4.742, 17.182], [9.415, 5.535, 14.09], [2.924, 1.424, 16.04], [0.971, 8.817, 17.12], [5.301, 2.934, 18.911], [7.522, 8.206, 15.42], [10.371, 3.327, 18.587], [9.248, 1.744, 16.418], [4.918, 5.983, 13.832], [3.992, 4.779, 14.659], [5.051, 5.159, 17.502], [8.369, 6.592, 15.03], [3.512, 5.069, 16.5], [5.031, 1.393, 20.881], [7.361, 6.722, 18.998], [6.358, 8.465, 19.231], [4.901, 6.47, 10.25], [3.823, 2.879, 16.506], [10.436, 6.736, 13.327], [9.454, 3.489, 16.832], [7.83, 0.23, 11.912]]}, "structure_after_r2SCAN": {"cell_angstrom": [10.5, 10.5, 30.0], "elements": "O Si O Si O O O O O O Si O Si O O O O Si O Si O O O Si O O Si O O O O Si Si Si O O Si O Si O O O O O O O Si Si Si O Si O Si Si O Si O O O O Si O Si Si O O O O O O Si O O Hf O O Hf Hf Hf Hf O Hf O O Hf O Hf Hf Hf Hf O Hf O O O Hf O O Hf Hf O O O O O O O O O O O Hf Hf O O O O O Hf O Hf Hf O Hf Hf O O O Hf O O O O O O O Hf O O O O O O O Nb O O O O O O Ge Nb O O Nb O O Ge O O O Nb O O Nb O O O Nb O", "tags": "011100111010010010100100011001100000111000110001110100000111101111111011211212222112122221111221122112222122121211212221211211122221121111121211111111111111111111111111111", "positions_angstrom": [[3.092, 1.121, 7.79], [8.618, 9.827, 10.877], [5.752, 8.367, 12.036], [5.503, 9.579, 13.12], [2.183, 6.984, 5.999], [3.866, 6.94, 8.04], [2.078, 2.407, 9.429], [9.146, 8.504, 11.669], [2.117, 0.157, 12.324], [9.058, 6.115, 8.708], [2.172, 9.522, 11.168], [5.565, 9.463, 7.632], [1.804, 0.98, 8.756], [0.488, 4.423, 9.098], [3.583, 2.873, 5.976], [0.832, 9.074, 6.638], [8.96, 2.707, 10.79], [8.568, 6.41, 7.198], [1.865, 10.231, 9.751], [7.041, 9.083, 8.194], [3.903, 4.361, 8.273], [0.784, 10.508, 14.797], [1.005, 6.893, 8.311], [4.42, 4.039, 6.759], [9.868, 6.897, 6.308], [4.325, 9.36, 14.174], [6.565, 1.35, 11.713], [9.535, 0.22, 5.63], [8.294, 2.97, 8.259], [10.344, 1.425, 12.898], [3.55, 8.748, 10.854], [8.001, 0.454, 6.162], [0.483, 0.132, 6.364], [3.167, 1.306, 6.185], [6.786, 10.088, 5.424], [8.024, 4.979, 6.575], [1.627, 3.796, 10.072], [6.076, 5.318, 12.781], [7.12, 4.274, 12.172], [7.524, 7.674, 7.44], [7.779, 2.079, 5.984], [0.487, 0.898, 7.811], [7.56, 9.178, 9.756], [8.563, 4.666, 12.803], [7.997, 10.326, 7.691], [5.934, 3.531, 6.966], [3.774, 6.914, 6.395], [7.726, 2.972, 9.804], [1.247, 0.868, 13.49], [1.194, 8.392, 11.726], [7.532, 3.424, 6.907], [3.785, 6.787, 12.631], [3.947, 5.738, 9.146], [5.308, 9.598, 6.035], [4.627, 8.132, 5.684], [0.841, 7.464, 6.787], [4.285, 0.281, 5.618], [6.598, 1.806, 10.122], [5.322, 0.504, 12.324], [9.898, 0.378, 10.57], [10.191, 1.873, 11.35], [4.343, 5.45, 5.931], [0.05, 5.962, 9.245], [4.494, 7.56, 11.4], [7.122, 4.33, 10.511], [10.499, 6.342, 10.791], [3.063, 7.1, 15.933], [2.726, 5.046, 10.19], [0.863, 3.067, 11.346], [1.712, 0.873, 5.553], [10.396, 7.486, 11.913], [6.735, 2.726, 12.565], [3.451, 3.387, 22.404], [4.28, 8.607, 16.097], [10.065, 5.094, 20.507], [8.652, 8.634, 24.359], [0.986, 8.568, 19.02], [9.948, 3.382, 23.987], [2.037, 8.635, 22.886], [4.7, 3.383, 23.989], [6.172, 10.383, 22.597], [6.209, 1.549, 19.266], [3.606, 10.526, 16.38], [8.701, 6.882, 22.401], [8.886, 10.378, 20.263], [8.651, 1.636, 24.359], [9.948, 6.882, 23.987], [9.95, 10.382, 23.988], [7.286, 1.633, 22.883], [1.05, 5.212, 19.032], [2.328, 8.632, 20.733], [3.735, 3.477, 20.305], [2.201, 3.356, 19.014], [8.7, 10.382, 22.402], [3.403, 8.636, 24.362], [6.338, 4.884, 18.624], [7.471, 4.617, 16.871], [3.402, 5.14, 24.363], [2.036, 5.136, 22.887], [3.683, 6.974, 20.226], [2.146, 10.385, 18.95], [0.593, 5.133, 24.409], [3.402, 1.636, 24.362], [8.652, 5.135, 24.36], [0.923, 6.885, 22.598], [10.067, 1.682, 20.441], [8.702, 3.383, 22.401], [5.845, 8.632, 24.407], [10.029, 8.685, 20.425], [6.174, 3.382, 22.598], [5.009, 10.457, 18.812], [4.7, 10.382, 23.988], [1.086, 1.636, 19.118], [10.164, 6.851, 18.702], [5.844, 1.633, 24.41], [4.536, 7.909, 18.359], [0.923, 3.383, 22.6], [0.923, 10.385, 22.599], [7.287, 5.133, 22.884], [7.55, 1.59, 20.793], [2.035, 1.634, 22.888], [8.8, 6.855, 20.202], [10.1, 0.041, 18.507], [7.286, 8.634, 22.884], [3.63, 10.395, 20.334], [2.347, 5.201, 20.736], [4.833, 5.309, 20.145], [3.451, 10.384, 22.404], [4.699, 6.882, 23.987], [6.172, 6.883, 22.597], [3.452, 6.886, 22.403], [7.684, 3.048, 18.714], [7.538, 8.629, 20.704], [0.594, 8.633, 24.411], [1.14, 1.522, 16.984], [2.318, 1.596, 20.782], [8.931, 3.415, 20.307], [2.192, 6.921, 18.848], [7.532, 5.039, 20.541], [0.594, 1.632, 24.411], [8.832, 9.339, 15.985], [5.844, 5.132, 24.409], [4.965, 8.639, 20.64], [9.781, 4.428, 15.323], [10.333, 10.367, 16.5], [6.909, 9.498, 14.002], [2.254, 1.974, 14.133], [7.435, 10.296, 18.841], [6.272, 8.812, 16.803], [5.593, 7.199, 14.936], [1.617, 4.985, 17.044], [9.281, 5.576, 14.102], [2.735, 1.593, 15.937], [0.873, 8.968, 16.976], [5.154, 3.206, 18.798], [7.374, 8.319, 15.347], [10.153, 3.563, 18.425], [8.954, 1.761, 16.398], [4.866, 6.049, 13.787], [3.919, 4.841, 14.572], [4.761, 5.428, 17.44], [8.236, 6.724, 14.913], [3.301, 5.255, 16.356], [4.807, 1.642, 20.694], [7.148, 6.967, 18.83], [6.157, 8.71, 19.069], [4.901, 6.483, 10.233], [3.596, 3.047, 16.465], [10.383, 6.715, 13.342], [8.976, 3.514, 16.854], [7.768, 0.277, 11.872]]}, "run_times": ["melt and quench of 2 cells with the learned potential PET-MAD, 64 runs (171 atoms): 3,231 to 6,951 s each on 4 vCPUs (AMD EPYC).", "r²SCAN relaxation, 127 runs (171 atoms): 97 to 907 s each on 16 vCPUs (AMD EPYC, Intel Xeon).", "HSE06 single point, 4 runs (171 atoms): 388 to 1,281 s each on 16 vCPUs (AMD EPYC, Intel Xeon)."]}